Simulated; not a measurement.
{"formula": "Rh2AuZn8", "space_group": "C2/m", "property": "Bader charges", "method": {"name": "r²SCAN, with Bader's analysis of the density", "program": "our DFT code", "known_error": "In our tests on over 100 crystals, our DFT code's and VASP's mean charges of an element differed by 0.01 e in the median, and by about 0.3 e at most, in perchlorates, where our DFT code's match a calculation with all the electrons."}, "notes": ["Sites are numbered by element in the order of the structure's list, and are given only where an element's atoms differ by 0.05 e or more.", "A Bader charge is not an oxidation state: in a salt it's usually smaller, and in an alloy it also counts how the atoms share the space.", "Our own script averages the atoms' charges, and gives any maximum of the density on a bond between two like atoms of a non-metal or metalloid to those atoms.", "Electrons between the atoms, as in an electride, count as an atom's unless the density has a maximum there.", "The values leave out spin–orbit coupling."], "values": {"mean_charges_e": {"Rh": -0.73, "Au": -0.93, "Zn": 0.3}, "charges_of_unlike_sites_e": {"Zn1": 0.3, "Zn2": 0.28, "Zn3": 0.38, "Zn4": 0.22}, "mean_basin_volumes_Å3": {"Rh": 17.5, "Au": 21.0, "Zn": 12.5}}, "structure": {"cell": {"a": 13.298, "b": 4.003, "c": 6.437, "beta": 114.26}, "sites": [["Rh", "4i", 0.2836, 0, 0.347], ["Au", "2a", 0, 0, 0], ["Zn", "4i", 0.108, 0, 0.4489], ["Zn", "4i", 0.1807, 0, 0.899], ["Zn", "4i", 0.3522, 0, 0.7952], ["Zn", "4i", 0.4625, 0, 0.2787]], "relaxed_in": "r²SCAN", "starting_structure": "a calculated one from the Alexandria database"}, "ground_state": {"method": "r²SCAN", "program": "our DFT code", "energy_above_hull_meV_per_atom": 51, "magnetic_order": "none"}, "run_times": {"this_property": ["Our DFT code, r²SCAN single point with Bader charges (11 atoms, 576 k-points): 23 s on 16 vCPUs (Intel Xeon)."]}}